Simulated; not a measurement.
{"material": "amorphous Dy₀.₆Si₀.₄O₁.₇ on SiGe₃", "family": "amorphous insulators on silicon, germanium and other cubic channels", "design": {"channel": "SiGe3", "host": "Dy", "guest": "Si", "share": 0.4, "nitrogen": 0}, "what": "one cell of amorphous Dy₀.₆Si₀.₄O₁.₇", "formula": "Dy24O68Si16", "method": "Quenched from the melt with the learned potential PET-MAD, which also gave the vibrations, and relaxed with its cell in r²SCAN (our DFT code). The gap with vibrations is from one snapshot, so its difference from the gap at rest is noisy. A gap is at Γ. It passes over one filled level for every 20 anions, and up to as many empty ones that are spread over fewer than ten atoms. The optical permittivity is from r²SCAN in VASP.", "check_against_measurements": {"summary": "This method failed its check, against internal photoemission from one group on 12 channels and photoemission from seven groups on silicon. Between channels, a change in the insulator's conduction edge over the channel's valence edge was 0.68 eV off (root mean square), where 0.5 was allowed and predicting no change gives 0.70. A change of insulator was 0.69 eV off for electrons, against 0.64, and 0.87 for holes, against 0.92. Without silica, both were about twice as far off as predicting no change. Against internal photoemission, the conduction edges of insulators other than silica lay 0.5 eV too low on silicon, on average, and 0.5 eV too high on germanium. Barriers for holes were 0.7 eV too high on average, and Al₂O₃'s and HfO₂'s on silicon 0.9 to 2.3 eV too high. Nine of the alloy channels weren't compared, SiGe among them. The channel's gap, which the barrier for electrons subtracts, is unchecked, as are the density, the permittivity and the bonds.", "properties": {}}, "known_limit": "Where our DFT code holds a lanthanide's 4f shell in the core, it uses pslibrary's PAW files with an added f projector. That projector was set by agreement with VASP, so a repeat in VASP isn't wholly independent.", "caveats": ["The learned potential treated Dy as Y. DFT has Dy with its 4f shell in the core, so the edges leave out any 4f levels.", "By our own rule, a cell is partly crystallised if its cations' strongest Bragg peak is over half a perfect crystal's. Glassy ones have 0.15 to 0.4 of it, and some lie between.", "The hybrid's gaps of these glasses can miss those of real films by about 2 eV either way. Silica's is 9.9 eV against a measured 8.9 (Afanas'ev and Stesmans, 2000)."], "quench_ps": 13.8, "partly_crystallised": false, "density_g_cm3": 6.13, "optical_permittivity_zz": 3.182, "gap_ev": {"r2scan": 4.606, "hse06": 5.684, "dielectric_dependent_pbe0": 7.044, "dielectric_dependent_pbe0_with_vibrations": 6.841}, "cations": {"Dy": {"anions_around": 6.917, "median_bond_angstrom": 2.325}, "Si": {"anions_around": 4.062, "median_bond_angstrom": 1.633}}, "largest_force_left_ev_angstrom": 0.034, "structure_from_learned_potential": {"lattice_angstrom": [[11.479, 0.0, 0.0], [0.0, 11.479, 0.0], [0.0, 0.0, 11.479]], "sites_fractional": [["O", 0.6653, 0.7849, 0.7915], ["O", 0.6018, 0.3013, 0.4701], ["O", 0.6184, 0.2123, 0.672], ["O", 0.6976, 0.393, 0.0383], ["O", 0.4223, 0.9051, 0.3391], ["O", 0.1933, 0.5644, 0.8631], ["Si", 0.54, 0.8939, 0.2648], ["Si", 0.2497, 0.6181, 0.7444], ["Dy", 0.4929, 0.9267, 0.5302], ["O", 0.0342, 0.3499, 0.8669], ["Dy", 0.8164, 0.6316, 0.7206], ["O", 0.5631, 0.0072, 0.1812], ["O", 0.5203, 0.741, 0.5822], ["Si", 0.8411, 0.6518, 0.9849], ["Si", 0.5975, 0.4653, 0.1029], ["O", 0.803, 0.0627, 0.3945], ["Dy", 0.169, 0.127, 0.0603], ["Si", 0.5194, 0.2427, 0.5701], ["O", 0.6322, 0.5653, 0.658], ["O", 0.1824, 0.3135, 0.6584], ["Dy", 0.4992, 0.6617, 0.7658], ["Dy", 0.1142, 0.4661, 0.0058], ["Dy", 0.6066, 0.8404, 0.9868], ["O", 0.9117, 0.7242, 0.8799], ["O", 0.9194, 0.1484, 0.6718], ["O", 0.9817, 0.3256, 0.0738], ["Dy", 0.1617, 0.8306, 0.6098], ["O", 0.0261, 0.4815, 0.5369], ["O", 0.3238, 0.7429, 0.7406], ["O", 0.1869, 0.5586, 0.3679], ["Dy", 0.2373, 0.4458, 0.5354], ["O", 0.2505, 0.3085, 0.9855], ["O", 0.0909, 0.3216, 0.4063], ["O", 0.6426, 0.8674, 0.3594], ["Si", 0.8553, 0.1238, 0.2736], ["O", 0.3576, 0.1375, 0.787], ["Dy", 0.0284, 0.6493, 0.4186], ["O", 0.1803, 0.623, 0.6207], ["O", 0.3061, 0.9415, 0.5558], ["Dy", 0.8804, 0.9954, 0.9853], ["O", 0.1969, 0.1205, 0.417], ["O", 0.471, 0.9867, 0.9767], ["O", 0.2169, 0.7597, 0.1021], ["Si", 0.2939, 0.5197, 0.2879], ["Dy", 0.8281, 0.8851, 0.4764], ["Dy", 0.721, 0.7055, 0.2635], ["Dy", 0.2755, 0.1353, 0.6058], ["O", 0.4496, 0.7599, 0.931], ["O", 0.9705, 0.7435, 0.6708], ["O", 0.7065, 0.9633, 0.6211], ["Si", 0.996, 0.8057, 0.7977], ["O", 0.1334, 0.0389, 0.6996], ["Dy", 0.7639, 0.1788, 0.5414], ["Si", 0.1435, 0.8759, 0.0724], ["O", 0.519, 0.3833, 0.1882], ["O", 0.3497, 0.0998, 0.1546], ["O", 0.8367, 0.0458, 0.1584], ["O", 0.4016, 0.315, 0.6006], ["O", 0.8227, 0.2519, 0.8994], ["O", 0.6771, 0.5277, 0.2088], ["O", 0.1835, 0.2407, 0.2165], ["O", 0.4062, 0.6048, 0.2805], ["Dy", 0.2334, 0.9419, 0.3469], ["Dy", 0.3576, 0.3011, 0.1435], ["O", 0.7549, 0.7254, 0.5606], ["O", 0.7471, 0.5834, 0.9017], ["O", 0.3563, 0.523, 0.7175], ["O", 0.4694, 0.1163, 0.5279], ["O", 0.1334, 0.8135, 0.8081], ["Si", 0.994, 0.0286, 0.6815], ["O", 0.5171, 0.3363, 0.8429], ["Dy", 0.5375, 0.1437, 0.8478], ["Si", 0.6312, 0.6593, 0.5489], ["O", 0.8791, 0.7481, 0.351], ["O", 0.931, 0.4822, 0.3315], ["Si", 0.4714, 0.0721, 0.0913], ["O", 0.515, 0.9492, 0.7382], ["O", 0.3464, 0.4046, 0.3589], ["O", 0.5441, 0.7853, 0.1705], ["O", 0.6268, 0.6078, 0.419], ["Si", 0.6563, 0.9214, 0.7476], ["O", 0.8417, 0.4472, 0.7244], ["O", 0.0071, 0.1332, 0.9573], ["Dy", 0.3338, 0.3405, 0.8049], ["O", 0.9973, 0.1363, 0.3], ["Si", 0.953, 0.265, 0.9473], ["O", 0.6982, 0.9894, 0.8696], ["O", 0.0117, 0.8706, 0.024], ["O", 0.7692, 0.7476, 0.0648], ["O", 0.8035, 0.2539, 0.2667], ["O", 0.1335, 0.8043, 0.4254], ["Dy", 0.3844, 0.6704, 0.0975], ["Dy", 0.7021, 0.3945, 0.8464], ["Si", 0.1169, 0.2019, 0.3331], ["Dy", 0.842, 0.4076, 0.1715], ["O", 0.5108, 0.1951, 0.0388], ["Dy", 0.9872, 0.3372, 0.6832], ["O", 0.2608, 0.4926, 0.1504], ["O", 0.8824, 0.3148, 0.5027], ["O", 0.1417, 0.9671, 0.1839], ["O", 0.2195, 0.9597, 0.9811], ["O", 0.516, 0.5478, 0.0259], ["Si", 0.9719, 0.3972, 0.4352], ["Dy", 0.5423, 0.4497, 0.3613], ["O", 0.9402, 0.9414, 0.7904], ["Dy", 0.3333, 0.9136, 0.8436], ["O", 0.9826, 0.9517, 0.564], ["O", 0.9279, 0.5652, 0.0546]]}, "structure_after_r2scan": {"lattice_angstrom": [[11.218, 0.239, -0.478], [0.239, 11.937, 0.65], [-0.478, 0.65, 11.06]], "sites_fractional": [["O", 0.6638, 0.7876, 0.8267], ["O", 0.5868, 0.2998, 0.4306], ["O", 0.6251, 0.1995, 0.6459], ["O", 0.6785, 0.4096, 0.0331], ["O", 0.4287, 0.9001, 0.3614], ["O", 0.1447, 0.4838, 0.789], ["Si", 0.557, 0.8971, 0.3021], ["Si", 0.231, 0.5692, 0.7127], ["Dy", 0.5183, 0.9295, 0.5584], ["O", 0.029, 0.2639, 0.8776], ["Dy", 0.8471, 0.638, 0.7393], ["O", 0.5613, 0.018, 0.2189], ["O", 0.5248, 0.7356, 0.5993], ["Si", 0.8506, 0.6455, 0.0052], ["Si", 0.5828, 0.49, 0.0862], ["O", 0.8134, 0.0598, 0.4257], ["Dy", 0.1528, 0.1417, 0.0199], ["Si", 0.5176, 0.229, 0.536], ["O", 0.6467, 0.5589, 0.6896], ["O", 0.1822, 0.2883, 0.6357], ["Dy", 0.5193, 0.6657, 0.7976], ["Dy", 0.0708, 0.4297, 0.9704], ["Dy", 0.5968, 0.8273, 0.0175], ["O", 0.9298, 0.7147, 0.903], ["O", 0.9351, 0.16, 0.666], ["O", 0.914, 0.3225, 0.0395], ["Dy", 0.1621, 0.8515, 0.6255], ["O", 0.0491, 0.4874, 0.5166], ["O", 0.3298, 0.6114, 0.8121], ["O", 0.1781, 0.5628, 0.326], ["Dy", 0.2339, 0.4074, 0.4848], ["O", 0.2508, 0.3038, 0.9646], ["O", 0.0465, 0.3382, 0.3602], ["O", 0.6531, 0.8837, 0.4194], ["Si", 0.8477, 0.1153, 0.2927], ["O", 0.381, 0.1494, 0.7837], ["Dy", 0.0808, 0.6824, 0.4199], ["O", 0.1651, 0.6664, 0.6136], ["O", 0.3331, 0.9395, 0.6254], ["Dy", 0.8845, 0.9473, 0.0566], ["O", 0.2038, 0.1524, 0.3975], ["O", 0.483, 0.9891, 0.9995], ["O", 0.2615, 0.7942, 0.1125], ["Si", 0.2675, 0.5239, 0.2305], ["Dy", 0.8433, 0.8787, 0.5145], ["Dy", 0.7495, 0.6765, 0.312], ["Dy", 0.2835, 0.1341, 0.5958], ["O", 0.4354, 0.7926, 0.9064], ["O", 0.9692, 0.7782, 0.6982], ["O", 0.7284, 0.9405, 0.6542], ["Si", 0.0186, 0.8168, 0.843], ["O", 0.1566, 0.0451, 0.7187], ["Dy", 0.7743, 0.2038, 0.5197], ["Si", 0.1659, 0.8919, 0.0603], ["O", 0.4883, 0.4101, 0.1479], ["O", 0.3376, 0.0955, 0.1553], ["O", 0.8139, 0.033, 0.1925], ["O", 0.3982, 0.2988, 0.5641], ["O", 0.776, 0.235, 0.8705], ["O", 0.6606, 0.528, 0.2082], ["O", 0.1468, 0.2565, 0.1756], ["O", 0.3836, 0.5972, 0.2171], ["Dy", 0.2463, 0.9735, 0.3241], ["Dy", 0.3517, 0.2906, 0.1382], ["O", 0.7597, 0.6986, 0.5541], ["O", 0.7533, 0.5924, 0.9115], ["O", 0.3096, 0.489, 0.6357], ["O", 0.4643, 0.11, 0.5019], ["O", 0.164, 0.7934, 0.8366], ["Si", 0.0113, 0.0401, 0.693], ["O", 0.5307, 0.34, 0.8196], ["Dy", 0.5769, 0.1579, 0.8523], ["Si", 0.6271, 0.6479, 0.5632], ["O", 0.9044, 0.7618, 0.3771], ["O", 0.8806, 0.514, 0.3278], ["Si", 0.4703, 0.0727, 0.1047], ["O", 0.544, 0.9811, 0.7609], ["O", 0.3234, 0.4003, 0.3057], ["O", 0.593, 0.7982, 0.2184], ["O", 0.6035, 0.5958, 0.4355], ["Si", 0.6785, 0.921, 0.7861], ["O", 0.897, 0.4599, 0.7827], ["O", 0.9559, 0.1056, 0.0052], ["Dy", 0.338, 0.3319, 0.7837], ["O", 0.994, 0.1309, 0.2958], ["Si", 0.906, 0.2284, 0.9443], ["O", 0.7269, 0.9655, 0.9174], ["O", 0.0399, 0.8461, 0.004], ["O", 0.7918, 0.7339, 0.0905], ["O", 0.7961, 0.2458, 0.2903], ["O", 0.1626, 0.842, 0.4276], ["Dy", 0.322, 0.6679, 0.0053], ["Dy", 0.7072, 0.4154, 0.8414], ["Si", 0.0963, 0.2201, 0.3065], ["Dy", 0.8264, 0.4034, 0.1758], ["O", 0.5023, 0.1952, 0.0449], ["Dy", 0.0079, 0.3438, 0.6876], ["O", 0.2135, 0.509, 0.0914], ["O", 0.8761, 0.3553, 0.5172], ["O", 0.1221, 0.9705, 0.1622], ["O", 0.218, 0.9859, 0.9635], ["O", 0.5213, 0.5964, 0.9986], ["Si", 0.9573, 0.427, 0.4268], ["Dy", 0.5184, 0.4673, 0.3344], ["O", 0.9675, 0.9535, 0.8079], ["Dy", 0.3495, 0.9615, 0.8336], ["O", 0.0044, 0.9726, 0.5727], ["O", 0.9362, 0.5414, 0.0736]]}, "run_times": ["r²SCAN and HSE06 on the channel's crystal in our DFT code (8 atoms): 227 s on 16 vCPUs (AMD EPYC).", "melt, quench and vibrations of the glass with PET-MAD, 6 runs (108 atoms): 1,056 to 2,107 s each on 4 vCPUs (AMD EPYC, Intel Xeon).", "r²SCAN relaxation of the glass in our DFT code, 6 runs (108 atoms): 201 to 553 s each on 16 vCPUs (AMD EPYC, Intel Xeon).", "levels of the glass in our DFT code, once with HSE06 and twice with dielectric-dependent PBE0, 6 runs (108 atoms): 202 to 467 s each on 16 vCPUs (AMD EPYC, Intel Xeon).", "melt and quench of the insulator on the channel with PET-MAD, 10 runs (231 atoms): 1,111 to 1,419 s each on 16 vCPUs (AMD EPYC, Intel Xeon).", "r²SCAN relaxation of the stack in our DFT code, 10 runs (231 atoms): 155 to 488 s each on 16 vCPUs (AMD EPYC, Intel Xeon)."]}